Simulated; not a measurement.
{"formula": "CsBiCo2Br8", "space_group": "R-3", "property": "effective masses", "method": {"name": "r²SCAN+U+rVV10 without spin–orbit coupling or phonons, as the bare bands' conductivity masses, averaged over each edge's carriers at 300 K", "program": "The DFT code and BoltzTraP2 26.3.1"}, "notes": ["A carrier's mass is the harmonic mean over directions.", "The distance to the next band is the least at one k-point, among the states within 0.1 eV of the edge.", "Spin–orbit coupling on its heavy atoms can change the masses markedly.", "The moments are held in their order, which a real crystal may have lost at 300 K. Another order, even of nearly the same energy, can halve or double a heavy mass.", "Values are capped at 50 mₑ. A heavier mass is only rough, and the interpolation's noise can make it far too light.", "These masses can depend strongly on the U, and with the same U two codes differed by a quarter in one of our tests. Real carriers in such a crystal may hop as small polarons, which are left out.", "Coordinates of k are in the reciprocal axes of the conventional cell.", "The remaining notes are on the crystal's structure and ground state.", "In our tests on five chlorides and bromides, the gap in r²SCAN with a U was up to 1.5 eV too narrow.", "With spin–orbit coupling a gap in r²SCAN+U+rVV10 is usually too narrow, so it needn't be nearer the real one than the gap without.", "r²SCAN+U+rVV10 can choose the wrong magnetic order, or give one to a crystal that really has none."], "caution": "Some of these results are doubtful; see the notes after them.", "values": {"electron_mass_mₑ": 12, "electron_masses_by_direction_mₑ": {"in the ab plane": 8.2, "along c": "over 50"}, "electron_density_of_states_mass_mₑ": 14, "effective_density_of_conduction_states_at_300_K_per_cm3": 1.3e+21, "conduction_bottom_at": "near k = (0.66, −0.33, 0.46)", "distance_to_the_next_conduction_band_of_its_spin_eV": 0.18, "hole_mass_mₑ": 6.8, "hole_masses_by_direction_mₑ": {"in the ab plane": 4.7, "along c": "over 50"}, "hole_density_of_states_mass_mₑ": 9.6, "effective_density_of_valence_states_at_300_K_per_cm3": 7.4e+20, "valence_top_at": "near k = (0.66, −0.33, 0.46)", "distance_to_the_next_valence_band_of_its_spin_eV": 0.0}, "structure": {"cell": {"a": 6.786, "c": 29.138}, "sites": [["Cs", "3a", 0, 0, 0], ["Bi", "3b", 0, 0, 0.5], ["Co", "6c", 0, 0, 0.2504], ["Br", "6c", 0, 0, 0.3307], ["Br", "18f", 0.0167, 0.3539, 0.5567]], "relaxed_in": "r²SCAN+U+rVV10 (U = 2.3 eV on Co)", "starting_structure": "a calculated one from the Alexandria database"}, "ground_state": {"method": "r²SCAN+U+rVV10", "program": "dft", "energy_above_hull_meV_per_atom": 52, "magnetic_order": "antiferromagnetic"}, "notes_on_the_results": {"notes": ["Electrons, whose edge lies at a point near k = (0.66, −0.33, 0.46): 8.15 mₑ in the ab plane and 110 along c, with a harmonic mean of 11.8. Their density-of-states mass, with all bands and valleys, is 13.9 mₑ. At the edge's own wavevector, the next band of its spin lies 0.21 eV higher. Among the states within 0.1 eV of the edge, that vertical distance falls to about 0.18 eV.", "Holes, whose edge lies at a point near k = (0.66, −0.33, 0.46): 4.69 mₑ in the ab plane and 75 along c, with a harmonic mean of 6.82. Their density-of-states mass, with all bands and valleys, is 9.56 mₑ. At the edge's own wavevector, the next band of its spin lies 0.33 eV lower. Among the states within 0.1 eV of the edge, that vertical distance falls to zero."], "on_the_method": {"known_error": "We have no test on magnets or on bands as narrow as its electrons' and holes', whose masses depend strongly on the functional and the U, and whose real carriers often hop as small polarons."}}, "run_times": {"this_property": ["r²SCAN+U+rVV10 single point with band energies, 5 runs (12 atoms, 108 k-points, spin-polarised): from 18 s (bands at 2 k-points) to 2.0 min (bands at 320 k-points) on 16 vCPUs (Intel Xeon), summing to 6.0 min.", "BoltzTraP2, band interpolation and Boltzmann transport (12 atoms, 12 bands, 247 irreducible k-points): 7 s on 4 vCPUs (AMD EPYC).", "Together these used 96 vCPU-minutes."]}}